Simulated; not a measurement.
{"formula": "Sr2GeO4", "space_group": "P2_1/c", "property": "point defect", "of": {"defect": "Li on Sr's site", "site": ["Sr", "4e", 0.2994, 0.6535, 0.571]}, "method": {"name": "r²SCAN supercell at one k-point, searched from several starting structures in PBEsol, corrected for its size, and set against HSE06's band edges", "program": "VASP 6.6.1, with our DFT code for the band edges and the permittivity, and pydefect 0.10.1 for the correction", "known_error": "Twenty-four acceptors' levels were 0.26 eV from measured ones on average, and mostly too deep; formation energies were 0.5 eV off for Schottky and Frenkel pairs, nearly all in halides, and a like calculation of neutral oxygen vacancies was 0.8 eV off."}, "notes": ["This Li has no valence electron left to give once the defect's charge is −1, so at +1 the further holes are on the host's atoms. Only the nearest neighbours are listed, so longer bonds may be left out. An element's sites are numbered in the order in which the structure lists them.", "The remaining notes are on the crystal's structure and ground state.", "The gap in r²SCAN is typically 20 to 30% too narrow, by our tests."], "caution": "Some of these results are doubtful; see the notes after them.", "values": {"stable_charges": null, "transition_levels": null, "formation_energy_with_fermi_level_at_valence_band_top_eV": null, "formation_energy_with_fermi_level_in_mid_gap_eV": null}, "structure": {"cell": {"a": 5.843, "b": 7.218, "c": 11.095, "beta": 116.92}, "sites": [["Sr", "4e", 0.0193, 0.0028, 0.3002], ["Sr", "4e", 0.2994, 0.6535, 0.571], ["Ge", "4e", 0.347, 0.217, 0.5821], ["O", "4e", 0.1437, 0.1693, 0.1379], ["O", "4e", 0.2653, 0.1709, 0.9253], ["O", "4e", 0.2754, 0.5176, 0.061], ["O", "4e", 0.3268, 0.7472, 0.3081]], "relaxed_in": "r²SCAN", "starting_structure": "a calculated one from the Materials Project"}, "ground_state": {"method": "r²SCAN", "program": "our DFT code", "energy_above_hull_meV_per_atom": 0, "magnetic_order": "none"}, "notes_on_the_results": {"notes": ["Charges from +1 to −1 were calculated, in a supercell of 112 atoms whose images lie 12.3 Å apart. There, at one mean-value k-point, away from Γ, VASP relaxed 49 defect structures with PBEsol, and then, with r²SCAN, the best at each charge that the defect held. A relaxation stops, often at its first step in the second functional, once it is predicted to gain under 4 meV more in the first or 8 meV in the second, and that gain is counted. One that runs out of steps may have up to 50 meV left. The size correction (after Kumagai and Oba) uses a static permittivity of 11.3 to 13.6 by axis. Each of two sites of Sr had its own search through the charges. The numbers here are for the site Sr2, on which the defect costs least in PBEsol at a charge of −1.", "The band edges are HSE06's, by our DFT code, 5.5 eV apart. Aligned by the mean electrostatic potential, HSE06's valence-band top lies 0.80 eV below r²SCAN's, and its conduction-band bottom 0.21 eV above r²SCAN's, whose gap is 4.51 eV with the supercell's settings. Unless it is said below, a deep level stays put while those edges move, so its depth changes by that edge's shift.", "The defect's levels aren't settled, since at a charge of +1 a run didn't finish or didn't settle.", "The study goes on without counting those runs of the defect, so none of the numbers below is settled. As the Fermi level rises through the gap, the defect's charge goes from +1 to 0, then −1. (+1/0) lies 0.67 eV above the valence-band top and 4.85 eV below the conduction-band bottom. (0/−1) lies 0.96 eV above the valence-band top and 4.56 eV below the conduction-band bottom. A missing state could only deepen the acceptor level.", "At a charge of −1, it has 4 O at 1.83 to 2.57 Å, where Sr had 6 O at 2.38 to 2.80 Å (of which 3 O are now 4.02 to 4.14 Å away), and lies 1.5 Å off the site. At a charge of 0, with one unpaired electron and 88% of the atoms' spin on two O, it has 4 O at 2.10 to 2.32 Å, where Sr had 6 O at 2.38 to 2.80 Å (of which 3 O are now 2.68 to 4.00 Å away), and lies 0.9 Å off the site. At a charge of +1, it has 6 O at 2.19 to 2.67 Å, where Sr had 6 O at 2.38 to 2.80 Å (of which 1 O is now 3.29 Å away), and lies 0.7 Å off the site, and 2 O atoms have moved 1.9 Å off their sites, and two O have formed a bond of 1.50 Å.", "Formation energy, not settled: 0.32 eV with the Fermi level in mid-gap (1.45 eV at the valence-band top and −2.44 eV at the conduction-band bottom), under the conditions of growth that favour the defect most, with chemical potentials, counted from the elements at 0 K, of −2.90 eV for Li and −5.51 eV for Sr, in equilibrium with O₂ gas at 1000 K and 1 bar, solid SrGeO₃ from the Materials Project and solid Li₂SrGeO₄ (structure by analogy). Where the energy is below zero, the defect would form until it had moved the Fermi level.", "At a charge of 0 the defect can capture an electron from the conduction-band bottom, which frees 4.56 eV. Its luminescence isn't settled, since its levels aren't, so these numbers are only for information. The atoms then rearrange, by 7.9 amu^½ Å in mass-weighted distance, and give 1.93 eV to phonons, so the emission peaks at 2.64 eV. Of that relaxation, 0.37 eV is the correction for the cell's size, mostly for the ions' polarisation beyond it. The motion and its forces are only those within the cell. An atom moves by 1.5 Å or more, so that distance is too long if a like site lies nearer. By the forces that set off that motion, the phonons' mean energy is 50 meV, and so the Huang–Rhys factor is 39. That makes the band 0.73 eV wide at half its height in the cold, and 0.84 eV at 300 K. The two states' parabolas cross 0.90 eV up, which is the classical barrier to capture without light. Any error in HSE06's gap passes into these energies.", "At a charge of +1 at least one starting structure didn't settle, or rearranged the whole cell, and is left out.", "The levels on the other site are only for information, and are from r²SCAN's energies, counted from HSE06's valence-band top. On Sr1 it costs 0.69 eV more in mid-gap, and has (+1/0) at 1.07 eV; (0/−1) at 1.22 eV.", "Another form of this crystal is 1 meV per atom lower, so this one may be unstable to a distortion that this supercell can't hold."]}, "run_times": {"this_property": ["Our DFT code, r²SCAN single point (28 atoms, 24 k-points): 16 s on 4 vCPUs (AMD EPYC).", "Our DFT code, HSE06 single point with band energies (28 atoms, 18 k-points, bands at 7 k-points): 3.9 min on 16 vCPUs (AMD EPYC).", "Our DFT code, r²SCAN single point with band energies (28 atoms, 48 k-points, bands at 4 k-points): 10 s on 16 vCPUs (AMD EPYC).", "Our DFT code, r²SCAN DFPT Γ-point phonons, permittivity and Born charges with their ground state (28 atoms, 24 k-points, further k-points of its own for the field's response): 3.1 min on 4 vCPUs (Intel Xeon 6975P-C).", "pydefect, finite-size charge corrections, 46 runs: 2 to 3 s each on 4 vCPUs (AMD EPYC), summing to 1.8 min.", "Its runs, timed or not, include those on the perfect crystal, and any on an element, but not those behind its hull of competing phases."]}}